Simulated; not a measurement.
{"formula": "PdZn", "space_group": "C2/m", "property": "optical response and colour of a metal", "method": {"name": "r²SCAN", "program": "dft", "known_error": "In our tests on 21 metals, its reflectance near 633 nm missed the measured one by 4 percentage points in the median, but by 19 to 28 in copper, TiN and AuAl₂, and in an earlier test by 38 in VN."}, "notes": ["The spectrum is that of independent particles, without local fields or spin–orbit coupling. The free electrons' damping isn't calculated, but taken as 0.1 eV. The transitions between bands are smeared by 0.1 eV, and their lifetimes, which would smooth peaks and dips, are left out.", "A reflectance is a flat surface's at normal incidence, and the colour is that of its mirror reflection in daylight. They and ε are means over polarisations. The film is free-standing and has that mean ε, and the sunlight is AM1.5G. The sphere is far smaller than the wavelength, and a value for a range is a mean over photon energy.", "The lowest plasmon is taken as the first energy at which ε₁ rises through zero with an ε₂ under 2, or under 5 if that zero is sharp."], "caution": "The crystal's structure or ground state is in some doubt; see the notes after the results.", "values": {"unscreened_plasma_energy_of_free_electrons_eV": 6.96, "least_unscreened_plasma_energy_over_polarisations_eV": 5.98, "polarisation_of_plasmon_and_onset": "in the direction in which the crystal conducts best", "lowest_plasmon_eV": null, "interband_onset_eV": null, "reflectance_percent": {"450 nm": 50, "550 nm": 58, "633 nm": 63, "650 nm": 64}, "permittivity_at_633_nm": {"ε1": -8.2, "ε2": 13}, "interband_ε2": {"0.5 eV": 27, "0.75 eV": 20, "1 eV": 20, "1.25 eV": 21, "1.5 eV": 15, "2 eV": 12, "3 eV": 8.3, "5 eV": 6.4}, "plasmonic_quality_−ε1/ε2_at_633_nm": 0.65, "colour_CIELAB": {"L*": 81, "a*": 1, "b*": 8, "C*": 8}, "sunlight_absorbed_by_an_opaque_piece_percent": 33, "daylight_through_a_10_nm_film_percent": 35, "width_of_hyperbolic_range_eV": 0.0, "absorption_of_a_small_sphere_in_water_um2_per_um3": {"400 to 700 nm": 24, "700 to 1350 nm": 4.8}, "mean_interband_ε2_from_800_to_2500_nm": 20}, "structure": {"cell": {"a": 9.387, "b": 2.857, "c": 4.398, "beta": 106.75}, "sites": [["Pd", "4i", 0.1169, 0, 0.3079], ["Zn", "4i", 0.3734, 0, 0.1868]], "relaxed_in": "r²SCAN", "starting_structure": "a calculated one from the Alexandria database"}, "ground_state": {"method": "r²SCAN", "program": "dft", "energy_above_hull_meV_per_atom": 71, "magnetic_order": "none"}, "notes_on_the_results": {"notes": ["The free electrons' plasma energy is 6.96 eV (8.1 at 25° from c, 6.6 at 42° from a and 6.0 along b). The plasmon is given for light polarised in the direction in which the crystal conducts best. That polarisation's ε₁ first rises through zero at 7.08 eV, but with an ε₂ of 3.6 that is too damped to count as a plasmon. With such a loss a zero counts only if its width is under a fifth of its energy, and this one's width is more than that energy. That polarisation has no plasmon up to 24 eV.", "Up to 8 eV, the mean ε₂ of the transitions between bands has a local peak of 24 at 1.1 eV. For light polarised in the direction in which the crystal conducts best, the ε₂ of the transitions between bands is already over 1 at 0.3 eV, the lowest energy that is looked at, so no onset is given.", "At 633 nm, by axis, ε is −12 + 11i at 32° from c, −6.4 + 13i along b and −6.4 + 13i at 49° from a. Depending on the polarisation, the reflectance runs from 59 to 70%, a contrast of 11 points.", "The absorption of a small sphere of it in water has no strong, clear peak between 0.5 and 5 eV, but rises to 72 μm² per μm³ by 5 eV. The sphere's plasmon needs ε₁ near −3.5 and a small ε₂.", "From 3.34 eV to 5.08 eV, ε₁ is negative for one polarisation and positive for another, and that is the widest of several such stretches. But to count as hyperbolic it has to be larger in size than ε₂ in both, and no such range is 0.05 eV wide. Within that stretch it comes nearest at 4.12 eV, where ε is −1.9 + 6.8i at 20° from c and 1.8 + 7.4i along b.", "The remaining notes are on the crystal's structure and ground state.", "The crystal lies 71 meV per atom above another structure of this formula, a measured one (COD 1538775) in space group P4/mmm."]}, "run_times": {"this_property": ["r²SCAN single point with independent-particle optics (4 atoms, 1,125 k-points, 60 bands, k·p interpolation between the k-points): 78 s on 4 vCPUs (Intel Xeon)."]}}